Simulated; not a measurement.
{"material": "amorphous Hf₂Ta₂O₉ on GaN", "family": "amorphous insulators on GaN and silicon carbide", "design": {"channel": "GaN", "host": "Hf", "guest": "Ta", "share": 0.5, "nitrogen": 0}, "what": "one cell of amorphous Hf₂Ta₂O₉", "formula": "Hf16Ta16O72", "method": "Quenched from the melt with the learned potential PET-MAD, which also gave the vibrations, and relaxed with its cell in r²SCAN (our DFT code). The gap with vibrations is from one snapshot, so its difference from the gap at rest is noisy. A gap is at Γ. It passes over one filled level for every 20 anions, and up to as many empty ones that are spread over fewer than ten atoms. The optical permittivity is from r²SCAN in VASP.", "check_against_measurements": {"summary": "Barriers for holes were compared with 18 photoemission values from three groups, mostly of simple oxides on GaN. A change of insulator within one group's values was 0.63 eV off, against 1.03 eV for predicting no change, but among the metal oxides alone it was hardly better than predicting no change. Barriers for electrons failed the same check (1.6 eV off, no better than no change), and oxynitrides, the interface's own dipole and the other properties are unchecked.", "properties": {"barrier for holes": {"bar": "missed, with an error in a change of 0.63 eV, where 0.5 was allowed and predicting no change gives 1.03", "least_change_taken_as_resolved": "0.65 eV"}}, "failed": {"barrier for electrons": "an error in a change of 1.63 eV, against a bar of 0.50 and 1.60 for predicting no change"}}, "known_limit": "Against 12 measured cases on GaN and SiC, ten of this method's conduction edges were within about 0.8 eV, as often high as low. MgO's was about 3 eV too low, and that of an oxide of Al and Ti 1.5 eV too high. So a change in the barrier for electrons between insulators was no better than predicting none.", "caveats": ["By our own rule, a cell is partly crystallised if its cations' strongest Bragg peak is over half a perfect crystal's. Glassy ones have 0.15 to 0.4 of it, and some lie between.", "The hybrid's gaps of these glasses can miss those of real films by about 2 eV either way. Silica's is 9.9 eV against a measured 8.9 (Afanas'ev and Stesmans, 2000), and MgO's barriers on GaN are 2.3 eV for holes and 0.1 for electrons, against a measured 1.2 and 2.8 (Supardan and colleagues, 2019)."], "quench_ps": 13.8, "partly_crystallised": false, "density_g_cm3": 8.22, "optical_permittivity_zz": 4.221, "gap_ev": {"r2scan": 4.369, "hse06": 5.212, "dielectric_dependent_pbe0": 5.858, "dielectric_dependent_pbe0_with_vibrations": 5.723}, "cations": {"Hf": {"anions_around": 6.5, "median_bond_angstrom": 2.101}, "Ta": {"anions_around": 6.0, "median_bond_angstrom": 1.964}}, "largest_force_left_ev_angstrom": 0.035, "structure_from_learned_potential": {"lattice_angstrom": [[11.438, 0.0, 0.0], [0.0, 11.438, 0.0], [0.0, 0.0, 11.438]], "sites_fractional": [["O", 0.8965, 0.8248, 0.979], ["Hf", 0.5091, 0.2626, 0.4406], ["Ta", 0.4041, 0.7039, 0.82], ["O", 0.9449, 0.8819, 0.4305], ["Hf", 0.1092, 0.0127, 0.1078], ["O", 0.0741, 0.6437, 0.442], ["O", 0.816, 0.3645, 0.9149], ["Hf", 0.3697, 0.1662, 0.9771], ["O", 0.7116, 0.5441, 0.6141], ["O", 0.9052, 0.483, 0.7456], ["Ta", 0.999, 0.2646, 0.2944], ["O", 0.6263, 0.2747, 0.3019], ["O", 0.6365, 0.3204, 0.0825], ["O", 0.971, 0.7489, 0.6987], ["O", 0.0565, 0.6455, 0.9149], ["Ta", 0.5792, 0.4736, 0.6699], ["O", 0.4866, 0.5653, 0.7693], ["O", 0.6299, 0.1847, 0.5262], ["Ta", 0.3277, 0.6229, 0.1489], ["O", 0.7908, 0.9991, 0.6059], ["O", 0.1275, 0.8601, 0.9946], ["Hf", 0.5923, 0.4421, 0.2009], ["O", 0.4612, 0.0162, 0.0163], ["O", 0.0198, 0.8897, 0.2007], ["O", 0.7567, 0.0616, 0.3442], ["O", 0.4493, 0.6364, 0.2818], ["O", 0.8611, 0.2674, 0.2029], ["O", 0.6716, 0.8331, 0.0613], ["O", 0.6397, 0.3602, 0.7608], ["O", 0.3097, 0.0613, 0.834], ["Ta", 0.0062, 0.7652, 0.5232], ["Ta", 0.8696, 0.2991, 0.7559], ["Ta", 0.767, 0.6898, 0.0505], ["O", 0.6982, 0.1154, 0.021], ["O", 0.1743, 0.6792, 0.1568], ["O", 0.7775, 0.172, 0.8112], ["O", 0.0673, 0.1477, 0.2023], ["Ta", 0.7016, 0.6527, 0.4421], ["O", 0.3303, 0.0043, 0.6075], ["Hf", 0.6584, 0.2538, 0.9164], ["O", 0.5164, 0.4289, 0.526], ["O", 0.6993, 0.7675, 0.6719], ["O", 0.2228, 0.4564, 0.1049], ["O", 0.6875, 0.5341, 0.3338], ["O", 0.0911, 0.9691, 0.7722], ["Ta", 0.5109, 0.8762, 0.0699], ["Hf", 0.1322, 0.4811, 0.414], ["O", 0.3275, 0.6162, 0.9602], ["O", 0.4476, 0.787, 0.6848], ["Ta", 0.4019, 0.1096, 0.7037], ["Hf", 0.2313, 0.4608, 0.9234], ["O", 0.391, 0.7773, 0.1218], ["Ta", 0.4123, 0.5604, 0.425], ["Ta", 0.3089, 0.3649, 0.2138], ["O", 0.8554, 0.6689, 0.5238], ["Hf", 0.7929, 0.1387, 0.5018], ["O", 0.2699, 0.5345, 0.304], ["O", 0.3997, 0.2507, 0.6068], ["Ta", 0.6791, 0.9266, 0.6982], ["O", 0.4053, 0.1355, 0.3788], ["O", 0.0073, 0.2174, 0.7765], ["O", 0.5417, 0.0162, 0.6899], ["O", 0.5246, 0.9528, 0.2276], ["O", 0.9101, 0.5901, 0.0758], ["Ta", 0.1252, 0.1111, 0.8344], ["Hf", 0.8459, 0.9, 0.2864], ["O", 0.0993, 0.3797, 0.5605], ["O", 0.1438, 0.8372, 0.572], ["Hf", 0.9353, 0.5002, 0.9271], ["O", 0.3004, 0.4332, 0.4952], ["O", 0.6611, 0.58, 0.101], ["Ta", 0.2419, 0.3508, 0.6313], ["Hf", 0.8277, 0.6433, 0.7109], ["O", 0.545, 0.6491, 0.4947], ["Hf", 0.8337, 0.9942, 0.9765], ["Hf", 0.7253, 0.1676, 0.1932], ["Hf", 0.3162, 0.8281, 0.5732], ["O", 0.9499, 0.1852, 0.4232], ["O", 0.8502, 0.7514, 0.1888], ["O", 0.2491, 0.7532, 0.772], ["O", 0.2537, 0.4657, 0.7417], ["Hf", 0.094, 0.7971, 0.8333], ["O", 0.1825, 0.3174, 0.3116], ["O", 0.8308, 0.0129, 0.1502], ["Ta", 0.3847, 0.9937, 0.3022], ["O", 0.2146, 0.2038, 0.7118], ["O", 0.445, 0.3959, 0.3228], ["O", 0.8328, 0.2829, 0.6007], ["O", 0.9918, 0.0627, 0.9591], ["Hf", 0.0228, 0.7434, 0.0949], ["O", 0.0714, 0.4003, 0.9252], ["O", 0.727, 0.9364, 0.8469], ["O", 0.3585, 0.8782, 0.4097], ["O", 0.3662, 0.2302, 0.1454], ["O", 0.2645, 0.9947, 0.1953], ["O", 0.9932, 0.4286, 0.3303], ["O", 0.4333, 0.4769, 0.1265], ["O", 0.3168, 0.6593, 0.5092], ["O", 0.7168, 0.7943, 0.3681], ["O", 0.1925, 0.1304, 0.9906], ["O", 0.7873, 0.6356, 0.8855], ["O", 0.3281, 0.3256, 0.9223], ["O", 0.4934, 0.7944, 0.9164], ["O", 0.5019, 0.1883, 0.8535]]}, "structure_after_r2scan": {"lattice_angstrom": [[11.888, -0.172, 0.074], [-0.172, 10.251, 0.102], [0.074, 0.102, 11.447]], "sites_fractional": [["O", 0.9132, 0.8072, 0.9857], ["Hf", 0.4846, 0.2264, 0.476], ["Ta", 0.3828, 0.6956, 0.8072], ["O", 0.952, 0.9059, 0.4455], ["Hf", 0.0917, 0.0264, 0.1033], ["O", 0.0701, 0.679, 0.4035], ["O", 0.8215, 0.3236, 0.9243], ["Hf", 0.3488, 0.1645, 0.9568], ["O", 0.6893, 0.5759, 0.6454], ["O", 0.887, 0.4723, 0.7411], ["Ta", 0.9468, 0.3007, 0.2688], ["O", 0.6226, 0.2357, 0.3562], ["O", 0.6113, 0.2764, 0.1142], ["O", 0.9847, 0.7452, 0.7043], ["O", 0.0765, 0.6165, 0.9298], ["Ta", 0.578, 0.4428, 0.6799], ["O", 0.4747, 0.5474, 0.7518], ["O", 0.6145, 0.0994, 0.5585], ["Ta", 0.3497, 0.6109, 0.1484], ["O", 0.8259, 0.0846, 0.6017], ["O", 0.1175, 0.86, 0.0081], ["Hf", 0.596, 0.4346, 0.2315], ["O", 0.4156, 0.9991, 0.0393], ["O", 0.0213, 0.8821, 0.2083], ["O", 0.7738, 0.0533, 0.3473], ["O", 0.4953, 0.6073, 0.2833], ["O", 0.805, 0.2869, 0.2071], ["O", 0.6884, 0.8132, 0.0295], ["O", 0.6565, 0.3695, 0.8058], ["O", 0.3319, 0.055, 0.8075], ["Ta", 0.0169, 0.7747, 0.5253], ["Ta", 0.8172, 0.2969, 0.7414], ["Ta", 0.7839, 0.6626, 0.056], ["O", 0.6586, 0.0526, 0.0152], ["O", 0.1941, 0.6677, 0.1637], ["O", 0.7461, 0.1279, 0.815], ["O", 0.0253, 0.1685, 0.1997], ["Ta", 0.7087, 0.6568, 0.4652], ["O", 0.3943, 0.051, 0.5666], ["Hf", 0.6513, 0.2382, 0.9453], ["O", 0.5429, 0.4267, 0.5158], ["O", 0.7181, 0.8191, 0.6066], ["O", 0.2336, 0.4252, 0.1169], ["O", 0.6994, 0.5194, 0.3602], ["O", 0.0855, 0.9902, 0.7758], ["Ta", 0.5331, 0.882, 0.0389], ["Hf", 0.1411, 0.507, 0.3756], ["O", 0.336, 0.6129, 0.9766], ["O", 0.4121, 0.7963, 0.673], ["Ta", 0.4579, 0.0883, 0.7186], ["Hf", 0.2133, 0.4652, 0.9461], ["O", 0.4413, 0.7696, 0.1324], ["Ta", 0.4381, 0.5543, 0.4324], ["Ta", 0.3189, 0.3308, 0.2413], ["O", 0.8666, 0.6642, 0.5359], ["Hf", 0.7584, 0.1886, 0.4719], ["O", 0.3006, 0.5298, 0.3097], ["O", 0.4855, 0.2663, 0.6636], ["Ta", 0.7128, 0.9806, 0.6781], ["O", 0.3768, 0.1546, 0.3452], ["O", 0.9574, 0.2205, 0.7397], ["O", 0.5691, 0.9717, 0.7589], ["O", 0.5476, 0.9919, 0.2096], ["O", 0.9166, 0.5485, 0.0706], ["Ta", 0.0755, 0.1548, 0.8334], ["Hf", 0.865, 0.8959, 0.2895], ["O", 0.1134, 0.4638, 0.5474], ["O", 0.1634, 0.8484, 0.5625], ["Hf", 0.938, 0.4737, 0.9122], ["O", 0.3372, 0.3893, 0.5332], ["O", 0.6697, 0.5475, 0.107], ["Ta", 0.2256, 0.4074, 0.6451], ["Hf", 0.8161, 0.6901, 0.7183], ["O", 0.5488, 0.6749, 0.4924], ["Hf", 0.8197, 0.9693, 0.9618], ["Hf", 0.6869, 0.1168, 0.203], ["Hf", 0.3257, 0.8528, 0.5294], ["O", 0.9137, 0.2672, 0.4235], ["O", 0.8599, 0.7251, 0.193], ["O", 0.2452, 0.7791, 0.8157], ["O", 0.2534, 0.5348, 0.7598], ["Hf", 0.0889, 0.8048, 0.8443], ["O", 0.1878, 0.3161, 0.3332], ["O", 0.8178, 0.0004, 0.1429], ["Ta", 0.3803, 0.015, 0.2373], ["O", 0.1802, 0.2504, 0.717], ["O", 0.4512, 0.3727, 0.3427], ["O", 0.7345, 0.3273, 0.603], ["O", 0.965, 0.0791, 0.9569], ["Hf", 0.0352, 0.7166, 0.1105], ["O", 0.07, 0.3541, 0.9098], ["O", 0.7933, 0.8786, 0.7992], ["O", 0.3664, 0.894, 0.3611], ["O", 0.3559, 0.1986, 0.1348], ["O", 0.2332, 0.9938, 0.1871], ["O", 0.0145, 0.4697, 0.2689], ["O", 0.4372, 0.4504, 0.1387], ["O", 0.3217, 0.6575, 0.4948], ["O", 0.7343, 0.793, 0.3643], ["O", 0.1776, 0.1323, 0.9693], ["O", 0.8004, 0.6184, 0.889], ["O", 0.3225, 0.3413, 0.9006], ["O", 0.4869, 0.791, 0.904], ["O", 0.5056, 0.1847, 0.8773]]}, "run_times": ["r²SCAN and HSE06 on the channel's crystal in our DFT code (4 atoms): 11 s on 16 vCPUs (Intel Xeon).", "melt, quench and vibrations of the glass with PET-MAD, 6 runs (104 atoms): 1,534 to 1,599 s each on 4 vCPUs (AMD EPYC).", "r²SCAN relaxation of the glass in our DFT code, 6 runs (104 atoms): 231 to 659 s each on 16 vCPUs (AMD EPYC, Intel Xeon).", "levels of the glass in our DFT code, once with HSE06 and twice with dielectric-dependent PBE0, 6 runs (104 atoms): 315 to 992 s each on 16 vCPUs (AMD EPYC, Intel Xeon).", "melt and quench of the insulator on the channel with PET-MAD, 10 runs (281 atoms): 698 to 1,864 s each on 16 vCPUs (AMD EPYC, Intel Xeon).", "r²SCAN relaxation of the stack in our DFT code, 10 runs (371 atoms): 415 to 706 s each on 16 vCPUs (AMD EPYC, Intel Xeon)."]}